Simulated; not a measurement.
{"formula": "BaRh2Si9", "space_group": "C2/c", "property": "point defect", "of": {"defect": "Ge on Si's site", "site": ["Si", "4e", 0, 0.7504, 0.25]}, "method": {"name": "HSE06 supercell at one k-point, with the atoms held where r²SCAN left them after a search in PBEsol, and corrected for its size", "program": "VASP 6.6.1, with our DFT code for the band gap and the permittivities, and pydefect 0.10.1 for the correction"}, "notes": ["VASP then ran HSE06 on one of the defect's structures and on the perfect cell, with the atoms held. Those are the states that were stable in r²SCAN or might become so, and the hybrid hasn't tested any other charge. The valence-band top is the perfect cell's highest level, moved by r²SCAN's step from its k-point to the true top, and the gap of 0.3 eV is HSE06's by our DFT code.", "An electron that might trap itself beside it wasn't sought. Only the nearest neighbours are listed, so longer bonds may be left out.", "The remaining notes are on the crystal's structure and ground state.", "In an intermetallic compound, boride, carbide or silicide of a transition metal, the gap in r²SCAN can be too wide as well as too narrow."], "structure": {"cell": {"a": 6.235, "b": 21.366, "c": 6.249, "beta": 90.36}, "sites": [["Ba", "4e", 0, 0.1869, 0.25], ["Rh", "4e", 0, 0.569, 0.25], ["Rh", "4e", 0, 0.9318, 0.25], ["Si", "4e", 0, 0.7504, 0.25], ["Si", "8f", 0.0006, 0.3402, 0.5248], ["Si", "8f", 0.1264, 0.0435, 0.1113], ["Si", "8f", 0.128, 0.4555, 0.3889], ["Si", "8f", 0.2267, 0.159, 0.7528]], "relaxed_in": "r²SCAN", "starting_structure": "a calculated one from the Materials Project"}, "values": {"host_band_gap_eV": 0.34, "stable_charges": [0], "transition_levels": []}, "ground_state": {"method": "r²SCAN", "program": "our DFT code", "energy_above_hull_meV_per_atom": 11, "magnetic_order": "none"}, "notes_on_the_results": {"notes": ["Charges from +2 to −2 were calculated, in a supercell of 96 atoms whose images lie 12.5 Å apart. There, at one mean-value k-point, away from Γ, VASP relaxed 16 defect structures with PBEsol, and then, with r²SCAN, the best at each charge that the defect held. A relaxation stops, often at its first step in the second functional, once it is predicted to gain under 4 meV more in the first or 8 meV in the second, and that gain is counted. One that runs out of steps may have up to 50 meV left. The size correction (after Kumagai and Oba) uses a static permittivity of 30 to 45 by axis, from our DFT code's perturbation theory with r²SCAN. That functional gives this crystal a direct gap of only 0.30 eV, so the permittivity is a rough one, from a coarse k-mesh that avoids the points of high symmetry. Of three sites it is on the one that is lowest at a charge of 0, by 0.19 and 0.23 eV in PBEsol. Its other charges were started only there, and on another site its levels may differ. Of the five sites that Si has, only three were calculated.", "The defect is neutral at every Fermi level, with no level found in the gap. No positive state was found to be stable in the gap. No negative state was found to be stable in the gap.", "Counting from the valence-band top, the study from r²SCAN's energies, in the same gap, has no level in the gap.", "At a charge of 0, it has 4 Si at 2.44 Å, where Si had 4 Si at 2.39 Å."], "on_the_method": {"known_error": "This sort of defect wasn't checked systematically, but donors' levels deeper than 0.1 eV were 0.3 eV from measured ones on average, and anion vacancies' 0.5 eV."}}, "run_times": {"this_property": ["Our DFT code, r²SCAN single point (24 atoms, 24 k-points): 6 s on 4 vCPUs (AMD EPYC 9R45).", "Our DFT code, HSE06 single point with band energies, 3 runs (24 atoms, 36 k-points): from 2.4 min (bands at 5 k-points) to 3.9 min (bands at 10 k-points) on 32 vCPUs, summing to 8.8 min.", "Our DFT code, r²SCAN single point with band energies (24 atoms, 48 k-points, bands at 4 k-points): 24 s on 4 vCPUs (Intel Xeon Platinum 8375C).", "Our DFT code, r²SCAN DFPT permittivity and Born charges with their ground state (24 atoms, 36 k-points): 35 min on 4 vCPUs (Intel Xeon).", "Our DFT code, r²SCAN DFPT Γ-point phonons with their ground state (24 atoms, 36 k-points): 3.8 min on one H100 GPU.", "pydefect, finite-size charge corrections, 11 runs: 2 to 4 s each on 4 vCPUs, summing to 33 s.", "Its runs, timed or not, include those on the perfect crystal, and the semilocal search for the defect's structures."]}}